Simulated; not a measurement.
{"formula": "Dy3Au3Sb4", "space_group": "I-43d", "property": "lattice thermal conductivity", "of": {"temperature_K": 300}, "method": {"name": "the phonons' Boltzmann equation with three-phonon, four-phonon and isotope scattering, and wave-like tunnelling between branches, on forces from r²SCAN", "program": "Our DFT code, phono3py 4.13 and FourPhonon 1.3, with our own scripts for the force constants", "known_error": "In our test of r²SCAN near 300 K on 44 crystals that are bonded in three dimensions, it lay typically 13% above single crystals' measured values and 50% above polycrystals', and one in ten was off by a factor of 2."}, "notes": ["The crystal is taken as perfectly ordered, and any mixing of its elements on one kind of site, as in a solid solution, would usually lower the conductivity, and greatly if their masses differ widely.", "The conductivity is a mean over directions, for the perfect lattice as it is at 0 K, whether or not that survives to this temperature.", "The force constants were fitted to the forces in 50 randomly displaced supercells, with Born charges found by perturbation theory in our DFT code with r²SCAN.", "The strongest bonds set the cubic forces' share, which says little of a loosely held atom.", "The carriers' medians are weighted by the heat that each mode carries, and that of the free path needn't be the product of the other two. These medians follow whichever modes still carry the heat, so more scattering can raise them.", "Branches are counted from the lowest at each wavevector.", "The phonons' mesh has 343 wavevectors, and a listed mode's share of the heat is that of all its equivalent wavevectors together. The modes nearest Γ also stand for the longer waves that the mesh misses, so their shares, and those of the lowest frequencies, depend on the mesh.", "Tunnelling between branches is in the conductivity, and is left out of the shares of the heat and of the medians.", "The 4f levels of Dy, which scatter phonons and hold heat in a real crystal, are left out.", "Wavevectors q are in the reciprocal axes of the conventional cell.", "Our tests of these vibrations against measurement had no crystal with a partly filled 4f shell in the core.", "The values leave out spin–orbit coupling.", "The remaining notes are on the crystal's structure and ground state.", "Dy is calculated as trivalent, with its 4f electrons held in the core, so their moment and levels are left out. Its PAW file is pslibrary's, regenerated with an added f projector that was set by agreement with VASP.", "The ground state's values with spin–orbit coupling are our DFT code's without it, plus the changes that VASP finds in r²SCAN, since our DFT code can't add it with our PAW files that hold 4f electrons in the core."], "caution": "The crystal's structure or ground state is in some doubt; see the notes after the results.", "values": {"conductivity_W_per_m_K": 1.3, "isotopically_pure_conductivity_W_per_m_K": 1.3, "conductivity_in_100_nm_grains_W_per_m_K": 0.84, "frequency_below_which_heat_is_carried_in_100_nm_grains_cm-1": {"50%": 32, "90%": 88}, "percent_of_heat_by_the_lowest_three_branches_in_100_nm_grains": 73, "lattice_thermal_diffusivity_mm2_per_s": 0.75, "isochoric_heat_capacity_MJ_per_m3_K": 1.68, "heat_carriers": {"median_free_path_nm": 38, "median_speed_km_per_s": 1.8, "median_lifetime_ps": 23, "percent_of_heat_capacity_that_carries_half_the_heat": 0.39}, "frequency_below_which_heat_is_carried_cm-1": {"50%": 25, "90%": 69}, "percent_of_heat_by_frequency_cm-1": {"0 to 20": 26, "20 to 30": 33, "30 to 40": 16, "40 to 50": 9, "50 to 60": 2, "60 to 70": 4, "70 to 80": 2, "80 to 90": 1, "90 to 100": 1, "over 100": 5}, "percent_of_heat_by_branch": {"1": 33, "2": 21, "3": 29, "4": 1, "5": 1, "6": 1, "7 to 60": 15}, "modes_that_carry_the_most_heat": [{"branch": 3, "at": "q = (1/7, 1/7, 0)", "equivalent_wavevectors": 12, "frequency_cm-1": 25, "speed_km_per_s": 3.5, "lifetime_ps": 30, "percent_of_heat": 16.9}, {"branch": 1, "at": "q = (1/7, 1/7, 0)", "equivalent_wavevectors": 12, "frequency_cm-1": 13, "speed_km_per_s": 1.9, "lifetime_ps": 100, "percent_of_heat": 16.6}, {"branch": 2, "at": "q = (1/7, 1/7, 0)", "equivalent_wavevectors": 12, "frequency_cm-1": 14, "speed_km_per_s": 2.0, "lifetime_ps": 35, "percent_of_heat": 6.5}, {"branch": 3, "at": "q = (2/7, 1/7, 1/7)", "equivalent_wavevectors": 24, "frequency_cm-1": 41, "speed_km_per_s": 2.8, "lifetime_ps": 12, "percent_of_heat": 6.2}, {"branch": 3, "at": "q = (2/7, 0, 0)", "equivalent_wavevectors": 6, "frequency_cm-1": 34, "speed_km_per_s": 3.3, "lifetime_ps": 26, "percent_of_heat": 5.3}, {"branch": 1, "at": "q = (2/7, 1/7, 1/7)", "equivalent_wavevectors": 24, "frequency_cm-1": 22, "speed_km_per_s": 1.7, "lifetime_ps": 22, "percent_of_heat": 4.5}, {"branch": 2, "at": "q = (2/7, 1/7, 1/7)", "equivalent_wavevectors": 24, "frequency_cm-1": 22, "speed_km_per_s": 1.7, "lifetime_ps": 18, "percent_of_heat": 3.5}, {"branch": 1, "at": "q = (3/7, 2/7, 1/7)", "equivalent_wavevectors": 48, "frequency_cm-1": 31, "speed_km_per_s": 1.3, "lifetime_ps": 14, "percent_of_heat": 2.7}], "heat_capacity_weighted_anharmonic_linewidth_percent_of_frequency": 1.6, "cubic_forces_at_classical_thermal_displacements_percent_of_harmonic": 20, "four_phonon_percent_of_heat_carrying_phonons_scattering": 5, "tunnelling_percent_of_conductivity": 9}, "structure": {"cell": {"a": 9.878}, "sites": [["Dy", "12a", 0.375, 0, 0.25], ["Au", "12b", 0.875, 0, 0.25], ["Sb", "16c", 0.0874, 0.0874, 0.0874]], "relaxed_in": "r²SCAN", "starting_structure": "a calculated one from the Materials Project"}, "ground_state": {"method": "r²SCAN", "program": "our DFT code", "energy_above_hull_meV_per_atom": 0, "magnetic_order_without_4f_moments": "none"}, "notes_on_the_results": {"notes": ["The conductivity would be 5% higher without four-phonon scattering, and 1% higher in the relaxation-time approximation.", "Our own correction for the longest sound waves, which phono3py's mesh samples poorly, gives 19% of the conductivity.", "The grains' walls are taken to scatter every phonon. The conductivity in grains includes 0.11 W/(m K) of tunnelling, which was calculated again with the walls' scattering added to the modes' widths.", "Tunnelling isn't calculated again for the mean values without four-phonon scattering and with one isotope of each element, but is held at 0.11 W/(m K).", "By the fitted force constants, the lowest optical mode at Γ is 49 cm⁻¹, with 55% of its kinetic energy on Au, 34% on Dy and 11% on Sb; and the lowest mode of the waves that double the cell, at N, is 38 cm⁻¹, moving the atoms mostly across the wavevector, with 46% of its kinetic energy on Au, 34% on Dy and 20% on Sb. Under 40 cm⁻¹ the fit can be off by tens of cm⁻¹, and can hide a weak instability. A mode can be low because its atoms are heavy, so these shares needn't show which atom is held most loosely.", "A separate calculation of its harmonic spectrum, by frozen waves, found no imaginary mode at its own wavevectors.", "The remaining notes are on the crystal's structure and ground state.", "Without spin–orbit coupling, a narrow gap in r²SCAN of a compound of Sb, Te, Hg or Tl can be too wide as well as too narrow."]}, "run_times": {"this_property": ["Drawing of randomly displaced supercells: 1 s on 4 vCPUs (Intel Xeon).", "Our DFT code, r²SCAN single point, 54 runs: from 15 s (80 atoms, 4 k-points) to 1.7 min (100 atoms, 9 k-points) on 16 vCPUs (AMD EPYC), summing to 34 min.", "Our DFT code, r²SCAN DFPT permittivity and Born charges with their ground state (20 atoms, 4×4×4 k-mesh, 8×8×8 k-mesh for the field's response in a reduced basis): 6.3 min on 16 vCPUs (AMD EPYC).", "phono3py and FourPhonon, phonon Boltzmann transport with three-phonon scattering and randomly sampled four-phonon processes, after a fit of force constants to given forces (20 atoms, 343 three-phonon q-points): 91 s on 16 vCPUs (AMD EPYC).", "Together these used 11 vCPU-hours."]}}